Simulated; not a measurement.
{"formula": "Ti2CS", "space_group": "P6_3/mmc", "property": "the elastic constants, and the bulk, shear and Young's moduli, in a hybrid", "method": {"name": "small strains in a hybrid, starting from the crystal as relaxed in r²SCAN0", "program": "dft", "run_in": "r²SCAN0", "as_run": ["The DFT code strained the relaxed crystal in r²SCAN0. Its stresses are corrected for a coarse k-mesh by runs of r²SCAN. r²SCAN has next to no gap there, so that correction is rough. With unscreened exchange a metal's shear constants may be further off."], "in_general": "The crystal is strained slightly along each independent direction, in the hybrid that relaxed it and its own magnetic order. Each cell's atoms are relaxed on a coarse k-mesh, and r²SCAN's change of stress on a fine one corrects for that, except in a magnetic or correlated insulator, or where a strain nearly closes r²SCAN's gap. The moduli are Hill's means at 0 K. The DFT code relaxes the crystal and each strained cell's atoms, and gives the stresses. Our own scripts combine them and fit the constants.", "caveats": ["Those differ slightly, which adds to the error of any difference between the runs, and can by itself fail a check."]}, "caution": "Some of these results are doubtful; see the notes after them.", "structure": {"cell": {"a": 3.179, "c": 11.154}, "sites": [["Ti", "4f", "1/3", "2/3", 0.5987], ["C", "2a", 0, 0, 0], ["S", "2c", "1/3", "2/3", 0.25]], "relaxed_in": "r²SCAN0", "starting_structure": "a measured one from the Crystallography Open Database"}, "values": {"bulk_modulus_in_GPa": 203, "shear_modulus_in_GPa": 143, "Young's_modulus_in_GPa": 347}, "notes_on_the_results": {"notes": ["The DFT code strained the relaxed crystal in r²SCAN0. Its stresses are corrected for a coarse k-mesh by runs of r²SCAN. r²SCAN has next to no gap there, so that correction is rough. With unscreened exchange a metal's shear constants may be further off.", "Elastic constants in GPa (atoms relaxed under strains of about 2%, x along a and y in the plane of a and b): C₁₁ = 361, C₁₂ = 132, C₁₃ = 107, C₃₃ = 410, C₄₄ = 175.", "A polycrystal, by Hill's mean: bulk modulus 203 GPa, shear modulus 143 GPa, Young's modulus 347 GPa, Poisson's ratio 0.22.", "With 243 k-points on the coarse mesh in place of 192, the bulk and shear moduli are 203 and 146 GPa, and single strains' stiffnesses move by up to 5%.", "Held at the hybrid's lattice and not its own, and with its atoms relaxed, r²SCAN gives a bulk modulus of 206 GPa and a shear modulus of 149 GPa."], "on_the_method": {"caveats": ["With 243 k-points on the coarse mesh in place of 192, the bulk and shear moduli are 203 and 146 GPa, and single strains' stiffnesses move by up to 5%."]}}, "run_times": {"this_calculation": ["r²SCAN relaxation in a fixed cell for the elastic constants, 5 runs (8 atoms, 2,646 k-points): from 17 s (3 steps) to 84 s (4 steps) on 16 vCPUs, summing to 3.4 min.", "r²SCAN0 relaxation in a fixed cell for the elastic constants, 4 runs (8 atoms, 192 k-points): from 1.8 min to 6.1 min (both of those: 4 steps) on 16 vCPUs, summing to 13 min.", "r²SCAN single point for the elastic constants, 8 runs (8 atoms): from 9 s (192 k-points) to 14 s (243 k-points) on 4 vCPUs (Intel Xeon), summing to 88 s.", "r²SCAN single point for the elastic constants, 2 runs (8 atoms, 2,646 k-points): 22 to 26 s each on 4 vCPUs (Intel Xeon).", "r²SCAN single point for the elastic constants, 2 runs (8 atoms, 2,646 k-points): 12 to 21 s each on 16 vCPUs.", "r²SCAN0 single point for the elastic constants, 4 runs (8 atoms, 243 k-points): 30 s to 4.0 min each on 16 vCPUs (Intel Xeon), summing to 7.0 min.", "Together these used 6.5 vCPU-hours."]}}